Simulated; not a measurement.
{"formula": "EuNi2As2", "space_group": "I4/mmm", "property": "orbital make-up of the electronic states", "method": {"name": "r²SCAN, with Löwdin's projections of the states", "program": "our DFT code", "known_error": "In our tests on 61 crystals, our DFT code and VASP agreed within 0.05 eV on a centre and 1 point on a share nine times in ten, but another choice of orbitals often changes a share by 10 to 60% of itself, and typically moves a centre by 0.1 eV, or by 0.3 for an early metal's d and 0.7 for a metal's p."}, "notes": ["Our DFT code projects the states on free atoms' orbitals, made orthogonal by Löwdin's method, and our own script averages over energy, so counts and shares are approximate.", "A shell's centre is the mean energy of the middle 80% of its filled states, over all its element's atoms, and its marks are the means around their 10% and 90% points. Its count includes its share of the bonds, so a formally empty shell has one too.", "Energies are from the Fermi level, and states are counted down to −12 eV, or −17 for Eu 5d, As 4s and As 4p. A shell may have gaps between its marks, so its centre is a mean and needn't be a level. Weight in a distant band can pull a mark far out, and the centre too.", "Densities of states are of both spins, and are converged to about 5%, except beside narrow peaks and in dips. Those at the Fermi level are averaged over about 0.1 eV, so beside a steep edge they take in its tail.", "The rest of the states lies in shells that aren't named, such as most elements' outer s, or in no orbital, as between the atoms. Most metals' empty p shells aren't projected on, so their neighbours' counts and shares take in part of that weight.", "The d shell of Eu is wide enough to take in part of the neighbours' states, so its weight in the filled states and at the Fermi level can be too high.", "These states are calculated without spin–orbit coupling, which would split Eu 4f.", "The remaining notes are on the crystal's structure and ground state.", "r²SCAN puts Eu's filled 4f levels too high, which narrows the gap of a compound of divalent Eu or closes it, and its volume can be 5% too small.", "r²SCAN can choose the wrong magnetic order in a metal."], "structure": {"cell": {"a": 4.08, "c": 10.107}, "sites": [["Eu", "2a", 0, 0, 0], ["Ni", "4d", 0, 0.5, 0.25], ["As", "4e", 0, 0, 0.3651]], "relaxed_in": "r²SCAN", "starting_structure": "a calculated one from the Materials Project"}, "values": {"filled_shells": {"Eu 5d": {"electrons_per_atom": 1.9, "centre_eV": null, "lower_mark_eV": null, "upper_mark_eV": -0.4}, "Eu 4f": {"electrons_per_atom": 6.8, "centre_eV": -0.4, "lower_mark_eV": -0.6, "upper_mark_eV": -0.3}, "Ni 3d": {"electrons_per_atom": 8.9, "centre_eV": -2.03, "lower_mark_eV": -3.9, "upper_mark_eV": -0.6}, "As 4s": {"electrons_per_atom": 1.5, "centre_eV": -12.0, "lower_mark_eV": -13.1, "upper_mark_eV": -7.7}, "As 4p": {"electrons_per_atom": 3.6, "centre_eV": -4.32, "lower_mark_eV": -6.1, "upper_mark_eV": -1.5}}, "states_at_the_fermi_level_per_eV_per_atom": 0.59, "mean_states_per_eV_per_atom_in_ranges_from_the_fermi_level": {"−1.5 to 0 eV": 1.73, "−0.3 to 0 eV": 1.25, "0 to 0.3 eV": 0.48, "0 to 1.5 eV": 0.4}, "shares_at_the_fermi_level_percent": {"Ni 3d": 37, "Eu 4f": 26, "As 4p": 17, "Eu 5d": 13, "As 4s": 2, "the rest": 4}, "states_at_the_fermi_level_per_eV_per_atom_of_its_element": {"Eu 5d": 0.39, "Eu 4f": 0.77, "Ni 3d": 0.55, "As 4s": 0.033, "As 4p": 0.24}}, "ground_state": {"method": "r²SCAN", "program": "our DFT code", "energy_above_hull_meV_per_atom": 0, "magnetic_order": "antiferromagnetic"}, "notes_on_the_results": {"notes": ["Part of Eu 5d lies far down, among the s bands, which pull its lower mark down to −12.0 eV, and can pull its centre too, which comes out at −4.00 eV, so neither is given as a value.", "Within 1.5 eV of the Fermi level the density of states, per eV and atom and averaged over about 0.1 eV, is highest (5.49) at −0.40 eV. It stays above half of that from −0.58 to −0.28 eV. Within 1.5 eV of the Fermi level it is lowest (0.28) at +1.45 eV."]}, "run_times": {"this_property": ["Our DFT code, r²SCAN single point with density of states (10 atoms, 324 k-points, 1,792-point k-mesh for the density of states, spin-polarised): 46 s on 16 vCPUs (AMD EPYC)."]}}